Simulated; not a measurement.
{"formula": "YNi6Si6", "space_group": "P-4b2", "property": "Bader charges", "method": {"name": "r²SCAN, with Bader's analysis of the density", "program": "our DFT code", "known_error": "In our tests on over 100 crystals, our DFT code's and VASP's mean charges of an element differed by 0.01 e in the median, and by about 0.3 e at most, in perchlorates, where our DFT code's match a calculation with all the electrons."}, "notes": ["Sites are numbered by element in the order of the structure's list, and are given only where an element's atoms differ by 0.05 e or more.", "A Bader charge is not an oxidation state: in a salt it's usually smaller, and in an alloy it also counts how the atoms share the space.", "Our own script averages the atoms' charges, and gives any maximum of the density on a bond between two like atoms of a non-metal or metalloid to those atoms.", "Electrons between the atoms, as in an electride, count as an atom's unless the density has a maximum there."], "caution": "The crystal's structure or ground state is in some doubt; see the notes after the results.", "values": {"mean_charges_e": {"Y": 1.78, "Ni": -0.55, "Si": 0.26}, "charges_of_unlike_sites_e": {"Ni1": -0.5, "Ni2": -0.51, "Ni3": -0.65, "Si1": 0.22, "Si2": 0.28, "Si3": 0.27}, "mean_basin_volumes_Å3": {"Y": 14.3, "Ni": 12.5, "Si": 12.3}}, "structure": {"cell": {"a": 7.674, "c": 11.092}, "sites": [["Y", "2c", 0, 0.5, 0], ["Y", "2d", 0, 0.5, 0.5], ["Ni", "8i", 0.0571, 0.3107, 0.249], ["Ni", "8i", 0.1246, 0.8647, 0.9266], ["Ni", "8i", 0.158, 0.1773, 0.6237], ["Si", "8i", 0.0694, 0.7119, 0.7491], ["Si", "8i", 0.1093, 0.1372, 0.4209], ["Si", "8i", 0.1573, 0.8313, 0.1311]], "relaxed_in": "r²SCAN", "starting_structure": "a calculated one from the Materials Cloud three-dimensional crystals database, as copied in the data set Massive Atomic Diversity"}, "ground_state": {"method": "r²SCAN", "program": "our DFT code", "energy_above_hull_meV_per_atom": 0, "magnetic_order": "none"}, "notes_on_the_results": {"notes": ["The remaining notes are on the crystal's structure and ground state.", "Learned potentials relaxed some other structures of this formula and put them higher, and DFT didn't calculate them, so one may still be lower."]}, "run_times": {"this_property": ["Our DFT code, r²SCAN single point with Bader charges (52 atoms, 150 k-points): 2.2 min on 16 vCPUs (AMD EPYC)."]}}